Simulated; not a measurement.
{"formula": "CeRhAs", "space_group": "Pnma", "property": "relaxed structure and ground state", "method": {"name": "AM05", "program": "VASP 6.6.1", "in_general": "The crystal is relaxed with density functional theory in VASP, a plane-wave PAW code, using AM05, a GGA functional, with spin. DFT starts from a learned potential's guess (PET-MAD or PET-OMat) where that lies near the starting structure, and from the starting structure too where the guess goes far. A few collinear magnetic orders are tried wherever a moment survives, and the relaxation keeps the starting symmetry unless such an order lowers it. All this is at 0 K, for perfectly ordered crystals, without zero-point energy, spin–orbit coupling, a Hubbard U or long-range dispersion forces. VASP gives the energies, forces and stresses, and our own optimiser moves the atoms and the cell, with the stress corrected for the finite cutoff."}, "notes": ["Ce's 4f electrons are in the valence. Functionals often place such levels poorly, and we haven't tested AM05 on them."], "values": {"volume_Å3_per_atom": 18.86, "density_g_per_cm3": 9.33, "formation_energy_eV_per_atom": -1.111, "band_gap_eV": 0.0, "magnetic_order": "none"}, "structure": {"cell": {"a": 7.1, "b": 4.333, "c": 7.356}, "sites": [["Ce", "4c", -0.0086, 0.25, 0.211], ["Rh", "4c", 0.2211, 0.25, 0.577], ["As", "4c", 0.2993, 0.25, 0.9095]], "relaxed_in": "AM05", "starting_structure": "a measured one from the Crystallography Open Database", "before_relaxation": {"space_group": "Pnma", "cell": {"a": 7.535, "b": 4.308, "c": 7.365}, "sites": [["Ce", "4c", 0.0018, 0.25, 0.2278], ["Rh", "4c", 0.2212, 0.25, 0.5758], ["As", "4c", 0.2639, 0.25, 0.9125]]}}, "measured": ["Measured at an unlisted temperature: a = 7.535 Å, b = 4.308 Å and c = 7.365 Å (Journal of Alloys and Compounds 313, 5, 2000; COD 1521878). The relaxed volume is 5.3% smaller. In the measured cell, the relaxed fractional coordinates put every atom within 0.27 Å of its measured place. One Ce atom's 2 nearest Ce in the measured crystal lie at a mean of 3.78 Å, and in the relaxed one the same atoms lie at a mean of 3.60 Å. One As atom's nearest Ce in the measured crystal lies at 3.05 Å, and in the relaxed one those two lie 3.11 Å apart. Either the calculation or the measurement may be at fault, since published coordinates are often much less sure than the cell."], "notes_on_the_results": {"notes": ["Relaxed CeRhAs: space group Pnma, 12 atoms in the primitive cell, 18.86 Å³ per atom, 9.33 g/cm³", "Neighbours: Ce has 6 Rh at 2.86 to 3.15 Å, 6 As (2 at 3.01, 2 at 3.11 and 2 at 3.12 Å) and 4 Ce (2 at 3.60 and 2 at 3.79 Å) [CeAs₆ octahedron, angles 77 to 105°]. Rh has 4 As (2 at 2.50, 1 at 2.51 and 1 at 3.00 Å) and 6 Ce at 2.86 to 3.15 Å. As has 4 Rh (2 at 2.50, 1 at 2.51 and 1 at 3.00 Å) and 6 Ce (2 at 3.01, 2 at 3.11 and 2 at 3.12 Å). The shortest Rh–Rh distance is 3.98 Å.", "DFT ends in this structure both from the starting structure and from a learned potential's guess.", "Formation energy: −1.111 eV per atom, from fcc Ce (space group Fm-3m), fcc Rh (space group Fm-3m) and grey As (space group R-3m).", "Magnetism: no moments. No lower state came from starting with parallel spins.", "Band gap (AM05): none, as the valence and conduction bands overlap, by at least 0.03 eV. The density of states at the Fermi level, averaged over about 0.1 eV, is 0.26 per eV per atom."]}, "run_times": {"this_calculation": ["VASP, AM05 single point, 5 runs (12 atoms): from 3.1 min (108 k-points, light settings) to 24 min (24 k-points, spin-polarised, light settings) on 16 vCPUs (AMD EPYC), summing to 58 min.", "The learned potential PET-OMat, finite-difference Hessian to precondition DFT's relaxation, 4 runs (12 atoms): 11 to 15 s each on 4 vCPUs (AMD EPYC), summing to 51 s.", "VASP, AM05 relaxation, 4 runs (12 atoms): from 3.0 min (45 k-points, 3 steps) to 22 min (90 k-points, 9 steps) on 16 vCPUs, summing to 47 min.", "VASP, AM05 single point with band energies (12 atoms, 192 k-points, bands at 423 k-points): 22 min on 16 vCPUs (AMD EPYC).", "Together these used 34 vCPU-hours."]}}